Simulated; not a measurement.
{"formula": "Ag3GeBr2F6", "space_group": "C2/m", "property": "band gap", "method": {"name": "HSE06, without phonons or spin–orbit coupling", "program": "dft", "known_error": "In our tests HSE06 left no gap in two magnets that are measured to have one of about 1 eV or more."}, "notes": ["The calculation keeps the crystal's symmetry, so it could miss a gap that needs orbitals or charges to order, or atoms to pair.", "The remaining notes are on the crystal's structure and ground state.", "Without a U, r²SCAN can turn an insulating oxide or halide with moments into a metal.", "r²SCAN can give a metal moments that are too large, or that the real one lacks, and can choose the wrong order."], "caution": "The crystal's structure or ground state is in some doubt; see the notes after the results.", "structure": {"cell": {"a": 12.985, "b": 6.335, "c": 4.896, "beta": 88.8}, "sites": [["Ag", "2a", 0, 0, 0], ["Ag", "4f", 0.25, 0.25, 0.5], ["Ge", "2d", 0, 0.5, 0.5], ["Br", "4i", 0.1927, 0, 0.1152], ["F", "4i", 0.3854, 0, 0.7113], ["F", "8j", 0.0582, 0.295, 0.7058]], "relaxed_in": "r²SCAN", "starting_structure": "a calculated one from the Alexandria database"}, "values": {"band_gap_eV": 0.0, "sizes_of_the_largest_moments_within_atomic_spheres_μB": {"Ag": 0.36, "Br": 0.15}}, "ground_state": {"method": "r²SCAN", "program": "dft", "energy_above_hull_meV_per_atom": 5, "band_gap_eV": 0.0, "magnetic_order": "ferromagnetic", "kind_of_order_is_decided_in_this_method": false}, "notes_on_the_results": {"notes": ["It isn't counted as a half-metal in HSE06: the majority spin has a gap of 3.35 eV, but the Fermi level lies at or beyond its lower edge.", "The remaining notes are on the crystal's structure and ground state.", "The magnetic order is undecided, since the lowest states are too close to rank with confidence.", "The ground state's Fermi level lies about 0.4 eV below a gap of about 2.3 eV, with 1 hole between them for every 12 atoms."]}, "run_times": {"this_property": ["HSE06 single point with band energies (12 atoms, 90 k-points, bands at 11 k-points, spin-polarised): 45 s on 16 vCPUs (AMD EPYC).", "PBEsol+U single point (12 atoms, 18 k-points, spin-polarised): 16 s on 4 vCPUs (Intel Xeon).", "HSE06 single point (12 atoms, 90 k-points, spin-polarised): 88 s on 16 vCPUs (Intel Xeon).", "Together these used 37 vCPU-minutes."]}}